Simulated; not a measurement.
{"material": "amorphous SiO₂/largely crystalline HfO₂ with an oxide layer of 75% Nb and 25% Li", "family": "dipole layers between amorphous silica and largely crystalline hafnia", "design": {"dopant": "Li", "codopant": "Nb", "share": 75}, "added_cations_1e14_per_cm2": {"Li": 1.81, "Nb": 5.44}, "method": "Learned potentials made this structure. NEP89 quenched the two films, and PET-MAD relaxed them, and then, with every mass set to 25 u, melted the middle of the stack at 5000 K, held it at 3200 K for 4.5 ps, cooled it to 1400 K in 9 ps and then to 100 K, and relaxed it. r²SCAN at 500 eV (PAW, Γ point, dipole correction) then relaxed it for up to 12 steps, towards 0.12 eV/Å. Atoms tagged 0 stayed where the potentials put them, and those tagged 2 moved as one body. The undoped stacks' and crystalline oxides' values were calculated beforehand in the DFT code, with the same PAW files. A threshold shift is the vacuum step of a blank, which is the same stack with a layer of HfO₂, less this stack's.", "check_against_measurements": "This method missed its check: for six elements, differences between mean shifts were 0.32 V off, where 0.25 was allowed and predicting no change gives 0.44. That supports a large change's direction, and not its size. The other quantities are unchecked. No measured shift was compared for Li. No measured shift was compared for Nb.", "limits": "There is no silicon channel, gate metal or fixed charge, and the layer was put at the interface by hand. The potentials have no explicit long-range electrostatics. PET-MAD's energies favour large dipoles more than r²SCAN's do, so it probably exaggerates differences between layers. The slab's free faces can set its gap. The melt's height is fixed by an assumed volume for each oxide, which the added thickness mostly repeats.", "note": "This is one small glass. Its step scatters from glass to glass by 0.6 to 1.2 V, depending on the layer, so only the mean of many is a prediction. A state's shares are as the DFT code divides it among the atoms, and another division would give other shares.", "zero_of_the_shifts": "The blank only adds HfO₂ to HfO₂, which should shift nothing, yet its vacuum step lies 0.26 ± 0.05 V from that of the stack with no layer, for an unknown cause. So the zero of these shifts is unsure by about that much, and those from the blank were mostly more negative than the measured ones.", "threshold_shift_of_all_cells_V": {"mean": -0.38, "standard_error": 0.066, "cells": 128, "mean_from_the_stack_with_no_layer": -0.116}, "r2SCAN": {"vacuum_step_hafnia_less_silica_eV": -1.119, "slab_gap_eV": 3.182, "highest_filled_state_shares": {"Si": 0.0, "O": 0.95, "Hf": 0.04, "Nb": 0.01, "Li": 0.01}, "lowest_empty_state_shares": {"Si": 0.01, "O": 0.31, "Hf": 0.02, "Nb": 0.66, "Li": 0.0}, "threshold_shift_V": -0.733, "largest_force_left_eV_per_angstrom": 0.071, "dopants": {"Li": {"effective_coordination_number": 3.11, "oxygen_bond_angstrom": 1.926, "share_of_its_oxygens_on_Si": 0.0, "share_of_its_oxygens_on_Hf": 0.71}, "Nb": {"effective_coordination_number": 4.44, "oxygen_bond_angstrom": 1.902, "share_of_its_oxygens_on_Si": 0.33, "share_of_its_oxygens_on_Hf": 0.5}}, "Si_O_Si_bridges": 44, "oxygens_on_one_Si": 8, "O_O_bonds": 0}, "structure_from_the_learned_potentials": {"cell_angstrom": [10.5, 10.5, 29.0], "elements": "Si Si Si O O O O O Si O O O O O O O O O Si O Si O O O Si O O O O O Si O Si O O Si Si O Si Si Si O O O Si O O O Si O O Si O Si Si O O O O O O O O Si O O O Si Si O Si Si Hf O O Hf Hf O Hf O O O O O O Hf O Hf O Hf Hf O O Hf Hf O O O O Hf O O Hf O O O O Hf Hf Hf O Hf O O O O O Hf O O O O O Hf O Hf Hf O Hf O O O Hf O Hf O O O O O Hf O O O Nb O O O Nb O O O Nb Nb O O Nb O Li Nb O O Li O O O O O", "tags": "101000110010010110110100101010110101100011110110011011010001100101011000122122212221121222221212122211121121112211112121112121221111222221211121111111111111111111111111", "positions_angstrom": [[5.22, 9.51, 10.413], [5.356, 6.507, 5.747], [5.463, 1.741, 9.104], [4.18, 5.397, 5.586], [1.628, 4.806, 5.514], [1.114, 8.47, 7.681], [4.759, 2.718, 10.228], [3.625, 4.268, 12.3], [8.049, 5.33, 5.959], [6.78, 2.412, 8.412], [9.805, 2.392, 12.614], [6.089, 2.103, 5.895], [2.906, 4.525, 7.81], [4.212, 3.427, 15.898], [0.042, 10.028, 5.882], [0.356, 4.673, 11.868], [5.884, 9.275, 11.837], [6.75, 5.894, 5.154], [2.898, 5.61, 8.993], [0.604, 9.834, 15.289], [1.043, 8.726, 6.089], [5.567, 8.159, 9.578], [2.514, 9.02, 5.53], [9.442, 9.755, 8.215], [0.459, 1.699, 9.433], [4.476, 9.098, 7.433], [3.597, 9.656, 10.296], [7.927, 3.803, 6.467], [2.067, 9.559, 12.325], [8.487, 1.21, 6.664], [0.379, 4.648, 10.242], [9.521, 1.426, 10.18], [0.017, 8.71, 8.839], [0.768, 7.664, 13.707], [3.513, 2.834, 5.873], [9.852, 3.978, 12.921], [7.067, 3.866, 12.45], [0.571, 7.324, 5.428], [4.574, 1.642, 6.246], [4.758, 7.742, 8.267], [4.631, 4.149, 10.984], [0.868, 3.233, 9.662], [5.883, 0.362, 9.816], [7.458, 2.559, 11.573], [0.358, 5.767, 5.867], [1.638, 0.89, 10.221], [0.872, 8.994, 10.16], [5.62, 6.753, 7.33], [9.351, 6.058, 8.393], [1.522, 5.71, 9.826], [9.397, 4.962, 9.606], [4.083, 9.208, 5.852], [4.118, 5.246, 9.963], [2.212, 8.228, 13.238], [9.804, 0.37, 7.086], [9.595, 7.438, 9.17], [4.896, 7.964, 5.128], [0.142, 5.61, 7.488], [4.504, 1.344, 7.851], [8.286, 0.228, 12.277], [2.978, 6.95, 12.517], [0.369, 1.413, 7.791], [4.37, 0.25, 5.428], [3.385, 5.563, 13.26], [9.456, 5.36, 5.132], [3.136, 8.637, 14.532], [3.315, 7.041, 8.433], [2.068, 9.913, 10.74], [8.774, 1.596, 11.619], [8.207, 6.273, 7.279], [3.06, 4.377, 6.187], [7.349, 2.369, 6.876], [6.328, 7.132, 18.359], [9.938, 5.164, 23.816], [6.441, 7.971, 23.871], [8.443, 10.293, 19.854], [1.191, 9.122, 23.44], [9.94, 10.414, 23.817], [8.188, 3.871, 23.445], [4.663, 5.867, 14.237], [1.19, 7.652, 22.05], [1.188, 5.128, 21.858], [2.938, 5.164, 23.812], [1.075, 1.35, 18.124], [2.855, 1.117, 15.796], [2.94, 1.288, 22.342], [3.231, 0.082, 18.034], [8.191, 9.121, 23.445], [6.436, 2.721, 23.872], [6.438, 1.285, 22.347], [1.189, 3.872, 23.44], [8.187, 2.4, 22.058], [10.009, 1.046, 20.255], [2.94, 6.538, 22.342], [8.251, 5.071, 19.779], [4.698, 10.377, 21.859], [9.081, 8.754, 16.79], [2.94, 7.974, 23.867], [4.695, 5.128, 21.86], [4.69, 3.872, 23.442], [4.588, 2.635, 18.552], [10.417, 6.659, 16.109], [1.311, 10.401, 19.565], [8.19, 7.651, 22.056], [6.37, 3.594, 13.895], [9.85, 3.898, 19.321], [8.188, 5.125, 21.862], [3.011, 7.526, 18.76], [10.035, 7.552, 18.282], [2.767, 2.189, 17.535], [4.692, 7.652, 22.054], [9.937, 1.286, 22.344], [2.944, 1.054, 20.294], [2.574, 3.723, 19.292], [2.746, 8.984, 20.077], [8.276, 6.304, 18.164], [8.188, 10.376, 21.862], [6.53, 2.169, 18.419], [6.439, 5.162, 23.819], [8.28, 0.928, 18.107], [2.92, 6.105, 20.278], [8.547, 8.656, 13.956], [1.188, 10.377, 21.858], [2.381, 9.735, 16.273], [9.942, 7.973, 23.868], [4.5, 10.321, 19.622], [4.693, 9.122, 23.442], [1.187, 2.401, 22.051], [1.057, 4.91, 19.765], [6.607, 6.382, 20.23], [6.444, 0.892, 20.169], [9.923, 6.375, 20.2], [6.441, 6.535, 22.346], [4.69, 2.402, 22.052], [9.938, 6.537, 22.344], [6.44, 10.412, 23.821], [2.941, 10.414, 23.81], [2.247, 5.253, 14.397], [2.937, 2.724, 23.866], [4.909, 8.404, 19.11], [4.435, 4.476, 19.75], [1.231, 6.299, 18.315], [9.94, 2.723, 23.869], [10.059, 9.075, 19.62], [5.768, 4.246, 15.587], [3.586, 7.945, 16.763], [5.829, 8.5, 14.202], [7.445, 0.084, 15.285], [4.916, 7.54, 15.386], [4.6, 5.872, 18.408], [1.338, 8.816, 17.864], [6.604, 3.817, 19.633], [6.795, 10.07, 13.335], [7.358, 9.943, 16.963], [1.44, 3.82, 16.8], [6.186, 8.428, 16.661], [0.887, 5.067, 15.636], [8.414, 4.696, 12.759], [9.993, 2.138, 18.634], [9.966, 8.402, 14.983], [6.049, 4.691, 11.529], [5.999, 6.064, 16.281], [4.206, 1.667, 14.621], [7.493, 8.859, 18.835], [6.875, 3.347, 16.768], [5.802, 0.363, 17.708], [10.241, 4.16, 14.485], [5.623, 0.852, 13.593]]}, "structure_after_r2SCAN": {"cell_angstrom": [10.5, 10.5, 29.0], "elements": "Si Si Si O O O O O Si O O O O O O O O O Si O Si O O O Si O O O O O Si O Si O O Si Si O Si Si Si O O O Si O O O Si O O Si O Si Si O O O O O O O O Si O O O Si Si O Si Si Hf O O Hf Hf O Hf O O O O O O Hf O Hf O Hf Hf O O Hf Hf O O O O Hf O O Hf O O O O Hf Hf Hf O Hf O O O O O Hf O O O O O Hf O Hf Hf O Hf O O O Hf O Hf O O O O O Hf O O O Nb O O O Nb O O O Nb Nb O O Nb O Li Nb O O Li O O O O O", "tags": "101000110010010110110100101010110101100011110110011011010001100101011000122122212221121222221212122211121121112211112121112121221111222221211121111111111111111111111111", "positions_angstrom": [[5.24, 9.486, 10.438], [5.356, 6.507, 5.747], [5.478, 1.707, 9.099], [4.18, 5.397, 5.586], [1.628, 4.806, 5.514], [1.114, 8.47, 7.681], [4.769, 2.674, 10.213], [3.7, 4.198, 12.269], [8.049, 5.33, 5.959], [6.78, 2.412, 8.412], [9.861, 2.285, 12.589], [6.089, 2.103, 5.895], [2.906, 4.525, 7.81], [4.33, 3.245, 15.908], [0.042, 10.028, 5.882], [0.41, 4.593, 11.863], [5.91, 9.24, 11.858], [6.75, 5.894, 5.154], [2.93, 5.6, 9.0], [0.72, 9.632, 15.349], [1.043, 8.726, 6.089], [5.565, 8.142, 9.582], [2.514, 9.02, 5.53], [9.442, 9.755, 8.215], [0.484, 1.664, 9.438], [4.476, 9.098, 7.433], [3.618, 9.647, 10.336], [7.927, 3.803, 6.467], [2.094, 9.442, 12.348], [8.487, 1.21, 6.664], [0.406, 4.621, 10.237], [9.549, 1.342, 10.162], [0.017, 8.71, 8.839], [0.872, 7.492, 13.722], [3.513, 2.834, 5.873], [9.918, 3.867, 12.905], [7.128, 3.768, 12.409], [0.571, 7.324, 5.428], [4.574, 1.642, 6.246], [4.758, 7.742, 8.267], [4.688, 4.113, 10.95], [0.871, 3.203, 9.648], [5.898, 0.327, 9.808], [7.507, 2.453, 11.542], [0.358, 5.767, 5.867], [1.655, 0.858, 10.255], [0.885, 8.978, 10.157], [5.62, 6.753, 7.33], [9.351, 6.058, 8.393], [1.558, 5.68, 9.84], [9.424, 4.966, 9.613], [4.083, 9.208, 5.852], [4.175, 5.223, 9.94], [2.297, 8.106, 13.256], [9.804, 0.37, 7.086], [9.592, 7.44, 9.161], [4.896, 7.964, 5.128], [0.142, 5.61, 7.488], [4.504, 1.344, 7.851], [8.35, 0.115, 12.276], [3.077, 6.849, 12.519], [0.369, 1.413, 7.791], [4.37, 0.25, 5.428], [3.475, 5.461, 13.264], [9.456, 5.36, 5.132], [3.228, 8.482, 14.557], [3.315, 7.041, 8.433], [2.083, 9.872, 10.775], [8.82, 1.488, 11.609], [8.207, 6.273, 7.279], [3.06, 4.377, 6.187], [7.349, 2.369, 6.876], [6.487, 6.87, 18.394], [10.097, 4.85, 23.864], [6.6, 7.657, 23.919], [8.586, 10.028, 19.9], [1.35, 8.808, 23.488], [10.099, 10.1, 23.865], [8.348, 3.557, 23.493], [4.763, 5.722, 14.235], [1.349, 7.338, 22.098], [1.347, 4.813, 21.906], [3.098, 4.85, 23.859], [1.232, 1.084, 18.18], [2.987, 0.9, 15.843], [3.099, 0.974, 22.389], [3.393, -0.163, 18.07], [8.351, 8.807, 23.492], [6.596, 2.407, 23.92], [6.598, 0.971, 22.394], [1.348, 3.558, 23.487], [8.346, 2.086, 22.106], [10.156, 0.762, 20.3], [3.1, 6.224, 22.389], [8.418, 4.803, 19.824], [4.857, 10.063, 21.907], [9.224, 8.512, 16.826], [3.1, 7.66, 23.915], [4.854, 4.814, 21.908], [4.849, 3.558, 23.49], [4.747, 2.389, 18.572], [10.573, 6.46, 16.126], [1.464, 10.119, 19.614], [8.349, 7.337, 22.103], [6.446, 3.47, 13.854], [10.014, 3.626, 19.384], [8.348, 4.81, 21.909], [3.164, 7.261, 18.785], [10.177, 7.306, 18.315], [2.903, 1.955, 17.59], [4.851, 7.338, 22.101], [10.096, 0.972, 22.392], [3.102, 0.777, 20.335], [2.729, 3.483, 19.291], [2.915, 8.709, 20.111], [8.433, 6.028, 18.198], [8.348, 10.061, 21.91], [6.679, 1.915, 18.437], [6.598, 4.848, 23.866], [8.429, 0.669, 18.147], [3.084, 5.83, 20.307], [8.668, 8.493, 13.969], [1.347, 10.063, 21.905], [2.505, 9.525, 16.318], [10.102, 7.659, 23.915], [4.657, 10.049, 19.66], [4.852, 8.808, 23.49], [1.346, 2.087, 22.098], [1.212, 4.654, 19.804], [6.744, 6.087, 20.259], [6.598, 0.617, 20.21], [10.077, 6.098, 20.246], [6.6, 6.221, 22.393], [4.849, 2.088, 22.1], [10.098, 6.222, 22.391], [6.599, 10.098, 23.868], [3.1, 10.1, 23.858], [2.348, 5.094, 14.392], [3.097, 2.41, 23.913], [5.066, 8.136, 19.125], [4.604, 4.222, 19.772], [1.372, 6.047, 18.35], [10.099, 2.409, 23.917], [10.209, 8.806, 19.658], [5.901, 4.026, 15.596], [3.727, 7.711, 16.777], [5.912, 8.36, 14.227], [7.584, -0.13, 15.338], [5.058, 7.337, 15.409], [4.756, 5.6, 18.418], [1.497, 8.566, 17.913], [6.781, 3.536, 19.655], [6.896, 9.922, 13.372], [7.503, 9.698, 17.0], [1.557, 3.593, 16.787], [6.354, 8.168, 16.686], [1.005, 4.858, 15.64], [8.481, 4.584, 12.735], [10.141, 1.857, 18.691], [10.079, 8.214, 15.008], [6.128, 4.61, 11.48], [6.135, 5.834, 16.275], [4.283, 1.504, 14.649], [7.661, 8.584, 18.871], [6.982, 3.07, 16.755], [5.948, 0.102, 17.749], [10.332, 4.017, 14.467], [5.773, 0.723, 13.7]]}, "run_times": ["melt and quench of 2 cells with the learned potential PET-MAD, 64 runs (168 atoms): 2,368 to 6,025 s each on 4 vCPUs (AMD EPYC, Intel Xeon).", "r²SCAN relaxation, 128 runs (168 atoms): 86 to 1,017 s each on 16 vCPUs (AMD EPYC, Intel Xeon).", "HSE06 single point, 4 runs (168 atoms): 381 to 480 s each on 16 vCPUs (AMD EPYC)."]}